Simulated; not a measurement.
{"formula": "Zr3CSe3", "space_group": "P2_1/m", "property": "plasma frequency and Fermi velocity", "method": {"name": "r²SCAN", "program": "The DFT code and BoltzTraP2 26.3.1", "known_error": "In our tests on 28 metals, its plasma frequencies missed the measured ones by 13% in the median and were mostly too high, most of all in the magnets Fe and FeSn, at 1.7 and 2.6 times the measured."}, "notes": ["The sums over the Fermi surface are at 300 K, without spin–orbit coupling. The plasma frequency is Drude's, unscreened. All electrons are taken to have one mean free path λ, which isn't calculated. Correlations that make electrons heavier are left out."], "caution": "Some of these results are doubtful; see the notes after them.", "structure": {"cell": {"a": 7.519, "b": 3.597, "c": 10.378, "beta": 90.98}, "sites": [["Zr", "2e", 0.0961, 0.25, 0.3919], ["Zr", "2e", 0.1176, 0.25, 0.8441], ["Zr", "2e", 0.6788, 0.25, 0.3791], ["C", "2e", 0.1201, 0.25, 0.6228], ["Se", "2e", 0.1414, 0.25, 0.1265], ["Se", "2e", 0.6201, 0.25, 0.6326], ["Se", "2e", 0.6255, 0.25, 0.1267]], "relaxed_in": "r²SCAN", "starting_structure": "a calculated one from the Alexandria database"}, "values": {"plasma_frequency_eV": 2.12, "rms_fermi_velocity_1e5_m_per_s": 3.92, "resistivity_times_mean_free_path_1e-16_ohm_m2": 47.2, "lowest_plasma_frequency_eV": 0.63, "highest_plasma_frequency_eV": 3.47, "resistivity_times_mean_free_path_along_best_axis_1e-16_ohm_m2": 18.3, "resistivity_times_mean_free_path_along_worst_axis_1e-16_ohm_m2": 413}, "ground_state": {"method": "r²SCAN", "program": "dft", "energy_above_hull_meV_per_atom": 21, "magnetic_order": "none"}, "notes_on_the_results": {"notes": ["The plasma frequency is 3.47 eV along b, 1.01 at 6° from the normal to the ab plane and 0.63 at 6° from a, with a root mean square of 2.12. On their own k-mesh, these sums have 0.22 states per eV and atom at the Fermi level.", "The resistivity times λ is 18.3 × 10⁻¹⁶ Ω m² along b, 157 at 6° from the normal to the ab plane and 413 at 6° from a, with a harmonic mean of 47.2.", "A check of the slopes at some points suggests that the interpolation makes the plasma frequency about 4% too low.", "Its free electrons move almost only along one direction. Such a metal often opens a gap by a Peierls distortion, which needs a larger cell or less symmetry than the relaxation allows."]}, "run_times": {"this_property": ["r²SCAN single point with band energies, 21 runs (14 atoms, 162 k-points): from 12 s (bands at 78 k-points) to 69 s (bands at 1,438 k-points) on 16 vCPUs, summing to 17 min.", "BoltzTraP2, band interpolation and Boltzmann transport, 4 runs (14 atoms, 4 bands): from 2 s (205 irreducible k-points) to 9 s (1,472 irreducible k-points) on 4 vCPUs (AMD EPYC), summing to 17 s.", "BoltzTraP2, band interpolation and Boltzmann transport, 2 runs (14 atoms, 4 bands): 39 s (4,113 irreducible k-points) and 6.2 min (11,501 irreducible k-points) on 32 vCPUs (Intel Xeon).", "Together these used 8.1 vCPU-hours."]}}